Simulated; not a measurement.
{"formula": "C19H14N2O2", "space_group": "P-1", "property": "electric field gradients and quadrupole couplings", "method": {"name": "r²SCAN+rVV10", "program": "dft", "known_error": "In our tests on 74 crystals, 83 quadrupole couplings of various elements lay typically 10% from the measured ones, and within 25% four times in five, though small ones can be far off."}, "notes": ["The gradients are for atoms at rest. Vzz is the tensor's principal value of largest size. A coupling is the size of eQVzz/h, for the isotope's tabulated quadrupole moment Q (Stone, IAEA, INDC(NDS)-0833, 2021). A site's number counts its element's sites in the structure's order.", "Our tests had no ²H, and no ¹⁴N in a molecule. Where water or a CH₃, NH₃ or NH₄ group turns, a measured coupling is an average, and can be far smaller.", "The remaining notes are on the crystal's structure and ground state.", "In a crystal of molecules, the gap in r²SCAN+rVV10 was typically 35 to 45% narrower than by G₀W₀ in our tests."], "structure": {"cell": {"a": 6.87, "b": 10.323, "c": 11.086, "alpha": 79.95, "beta": 74.73, "gamma": 76.17}, "sites": [["C", "2i", 0.002, 0.0708, 0.3264], ["C", "2i", 0.0534, 0.1813, 0.3645], ["C", "2i", 0.0899, 0.6331, 0.1934], ["C", "2i", 0.0801, 0.3969, 0.7264], ["C", "2i", 0.0843, 0.7113, 0.0703], ["C", "2i", 0.093, 0.743, 0.5452], ["C", "2i", 0.1101, 0.2617, 0.9702], ["C", "2i", 0.1508, 0.9943, 0.2377], ["C", "2i", 0.1967, 0.9581, 0.6213], ["C", "2i", 0.2504, 0.2121, 0.3111], ["C", "2i", 0.2817, 0.2921, 0.8918], ["C", "2i", 0.2881, 0.3527, 0.7574], ["C", "2i", 0.2851, 0.7745, 0.4947], ["C", "2i", 0.3373, 0.582, 0.7872], ["C", "2i", 0.3361, 0.8829, 0.5346], ["C", "2i", 0.3416, 0.026, 0.1882], ["C", "2i", 0.3918, 0.1359, 0.2245], ["C", "2i", 0.4371, 0.7009, 0.3991], ["C", "2i", 0.4363, 0.5625, 0.3733], ["H", "2i", 0.0518, 0.6612, 0.5146], ["H", "2i", 0.0801, 0.4504, 0.6329], ["H", "2i", 0.109, 0.2133, 0.0653], ["H", "2i", 0.1119, 0.9102, 0.2091], ["H", "2i", 0.1699, 0.6063, 0.8187], ["H", "2i", 0.2387, 0.6031, 0.2169], ["H", "2i", 0.237, 0.0406, 0.6521], ["H", "2i", 0.2869, 0.2963, 0.3412], ["H", "2i", 0.4049, 0.5674, 0.8687], ["H", "2i", 0.4272, 0.2711, 0.9204], ["H", "2i", 0.3882, 0.6655, 0.7217], ["H", "2i", 0.4552, 0.9665, 0.1204], ["H", "2i", 0.4893, 0.9024, 0.4955], ["H", "2i", 0.4575, 0.8404, 0.817], ["O", "2i", 0.2368, 0.7523, 0.0042], ["O", "2i", 0.3168, 0.4875, 0.4252], ["N", "2i", 0.3978, 0.463, 0.7235], ["N", "2i", 0.4097, 0.2518, 0.674]], "relaxed_in": "r²SCAN+rVV10", "starting_structure": "a measured one from the Crystallography Open Database"}, "values": {"sites": {"C1": {"Vzz_1e21_V_per_m2": 3.07, "asymmetry": 0.09}, "C2": {"Vzz_1e21_V_per_m2": 2.87, "asymmetry": 0.1}, "C3": {"Vzz_1e21_V_per_m2": 2.75, "asymmetry": 0.48}, "C4": {"Vzz_1e21_V_per_m2": 3.74, "asymmetry": 0.6}, "C5": {"Vzz_1e21_V_per_m2": 4.65, "asymmetry": 0.2}, "C6": {"Vzz_1e21_V_per_m2": 3.22, "asymmetry": 0.06}, "C7": {"Vzz_1e21_V_per_m2": 2.99, "asymmetry": 0.43}, "C8": {"Vzz_1e21_V_per_m2": 2.74, "asymmetry": 0.3}, "C9": {"Vzz_1e21_V_per_m2": 3.04, "asymmetry": 0.25}, "C10": {"Vzz_1e21_V_per_m2": 3.12, "asymmetry": 0.24}, "C11": {"Vzz_1e21_V_per_m2": 3.5, "asymmetry": 0.61}, "C12": {"Vzz_1e21_V_per_m2": 2.25, "asymmetry": 0.47}, "C13": {"Vzz_1e21_V_per_m2": 2.17, "asymmetry": 0.68}, "C14": {"Vzz_1e21_V_per_m2": 3.42, "asymmetry": 0.14}, "C15": {"Vzz_1e21_V_per_m2": 2.96, "asymmetry": 0.3}, "C16": {"Vzz_1e21_V_per_m2": 3.16, "asymmetry": 0.16}, "C17": {"Vzz_1e21_V_per_m2": 3.18, "asymmetry": 0.14}, "C18": {"Vzz_1e21_V_per_m2": 3.28, "asymmetry": 0.31}, "C19": {"Vzz_1e21_V_per_m2": 3.01, "asymmetry": 0.58}, "H1": {"Vzz_1e21_V_per_m2": 2.85, "asymmetry": 0.06, "isotope": "2H", "quadrupole_coupling_size_MHz": 0.197, "highest_NQR_line_MHz": 0.15}, "H2": {"Vzz_1e21_V_per_m2": 2.76, "asymmetry": 0.03, "isotope": "2H", "quadrupole_coupling_size_MHz": 0.191, "highest_NQR_line_MHz": 0.145}, "H3": {"Vzz_1e21_V_per_m2": 2.82, "asymmetry": 0.05, "isotope": "2H", "quadrupole_coupling_size_MHz": 0.195, "highest_NQR_line_MHz": 0.148}, "H4": {"Vzz_1e21_V_per_m2": 2.9, "asymmetry": 0.06, "isotope": "2H", "quadrupole_coupling_size_MHz": 0.2, "highest_NQR_line_MHz": 0.153}, "H5": {"Vzz_1e21_V_per_m2": 2.76, "asymmetry": 0.08, "isotope": "2H", "quadrupole_coupling_size_MHz": 0.191, "highest_NQR_line_MHz": 0.147}, "H6": {"Vzz_1e21_V_per_m2": 2.94, "asymmetry": 0.04, "isotope": "2H", "quadrupole_coupling_size_MHz": 0.203, "highest_NQR_line_MHz": 0.155}, "H7": {"Vzz_1e21_V_per_m2": 2.76, "asymmetry": 0.07, "isotope": "2H", "quadrupole_coupling_size_MHz": 0.19, "highest_NQR_line_MHz": 0.146}, "H8": {"Vzz_1e21_V_per_m2": 2.73, "asymmetry": 0.07, "isotope": "2H", "quadrupole_coupling_size_MHz": 0.189, "highest_NQR_line_MHz": 0.145}, "H9": {"Vzz_1e21_V_per_m2": 2.73, "asymmetry": 0.06, "isotope": "2H", "quadrupole_coupling_size_MHz": 0.188, "highest_NQR_line_MHz": 0.144}, "H10": {"Vzz_1e21_V_per_m2": 2.68, "asymmetry": 0.05, "isotope": "2H", "quadrupole_coupling_size_MHz": 0.185, "highest_NQR_line_MHz": 0.141}, "H11": {"Vzz_1e21_V_per_m2": 2.75, "asymmetry": 0.06, "isotope": "2H", "quadrupole_coupling_size_MHz": 0.19, "highest_NQR_line_MHz": 0.146}, "H12": {"Vzz_1e21_V_per_m2": 2.9, "asymmetry": 0.06, "isotope": "2H", "quadrupole_coupling_size_MHz": 0.201, "highest_NQR_line_MHz": 0.153}, "H13": {"Vzz_1e21_V_per_m2": 2.91, "asymmetry": 0.07, "isotope": "2H", "quadrupole_coupling_size_MHz": 0.201, "highest_NQR_line_MHz": 0.154}, "H14": {"Vzz_1e21_V_per_m2": 2.81, "asymmetry": 0.07, "isotope": "2H", "quadrupole_coupling_size_MHz": 0.194, "highest_NQR_line_MHz": 0.149}, "O1": {"Vzz_1e21_V_per_m2": -18.5, "asymmetry": 0.27, "isotope": "17O", "quadrupole_coupling_size_MHz": 11.5, "highest_NQR_line_MHz": 3.4}, "O2": {"Vzz_1e21_V_per_m2": -13.9, "asymmetry": 0.33, "isotope": "17O", "quadrupole_coupling_size_MHz": 8.61, "highest_NQR_line_MHz": 2.53}, "N1": {"Vzz_1e21_V_per_m2": -8.04, "asymmetry": 0.14, "Vzz_axis": "at 90° to its shortest bond (to C)", "isotope": "14N", "quadrupole_coupling_size_MHz": 3.97, "highest_NQR_line_MHz": 3.12}, "N2": {"Vzz_1e21_V_per_m2": -8.57, "asymmetry": 0.04, "Vzz_axis": "at 42° to its shortest bond (to C)", "isotope": "14N", "quadrupole_coupling_size_MHz": 4.23, "highest_NQR_line_MHz": 3.22}}}, "ground_state": {"method": "r²SCAN+rVV10", "program": "dft", "energy_above_hull_meV_per_atom": 234, "magnetic_order": "none"}, "notes_on_the_results": {"notes": ["By Löwdin's projections, N1's p orbital along the axis of Vzz holds 1.56 electrons, and the two across it 1.18 each on average; N2's p orbital along the axis of Vzz holds 1.56 electrons, and the two across it 1.13 each on average. These counts move charge from anions to cations, so they compare only between sites with like neighbours, and to about 0.03 electron. In our tests such counts followed large changes of a gradient, but not always those of about 10%."]}, "run_times": {"this_property": ["r²SCAN+rVV10 single point with electric field gradients (74 atoms, 72 k-points): 20 s on 16 vCPUs (AMD EPYC).", "r²SCAN+rVV10 single point (74 atoms, 72 k-points): 99 s on 16 vCPUs (Intel Xeon).", "Together these used 32 vCPU-minutes."]}}